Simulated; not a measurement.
{"formula": "AgMnCr4S8", "space_group": "F-43m", "property": "magnetic moments under pressure", "method": {"name": "r²SCAN, from cells of slightly less and more volume with the shape and atoms relaxed, at 0 K", "program": "dft", "known_error": "In our tests of r²SCAN on three strongly magnetic metals, the net moment's fall with pressure was within 12% of the measured one in two of them, but three times too small in YFe₂, and in 29 crystals whose d ln m/d ln V was 1 or more, another meta-GGA found no magnetic order in half, and typically differed by a factor of two in the rest."}, "notes": ["r²SCAN can give V, Cr or Mn moments that are too large, or that the real metal lacks, and may then make it far too soft. In one test, on ten metals in which a third or more of the atoms were of those elements and had at least 1 μB, three bulk moduli were 24 to 43% below the measured ones, and the rest within 18%.", "The remaining notes are on the crystal's structure and ground state.", "Without a U, r²SCAN can turn an insulating sulfide or selenide with moments into a metal, as r²SCAN did GaV₄S₈ in our tests, though most such metals had no gap in HSE06 either.", "r²SCAN can give a metal moments that are too large, or that the real one lacks, and can choose the wrong order."], "caution": "The crystal's structure or ground state is in some doubt; see the notes after the results.", "values": {"log_moment_slope_with_log_volume": 0.43, "hydrostatic_bulk_modulus_GPa": 89.2}, "structure": {"cell": {"a": 10.129}, "sites": [["Ag", "4a", 0, 0, 0], ["Mn", "4c", 0.25, 0.25, 0.25], ["Cr", "16e", 0.6267, 0.6267, 0.6267], ["S", "16e", 0.3855, 0.3855, 0.3855], ["S", "16e", 0.8611, 0.8611, 0.8611]], "relaxed_in": "r²SCAN", "starting_structure": "a calculated one, made by putting other elements into a structure from the Materials Project or the Crystallography Open Database and relaxing it with the learned potential PET-OMat"}, "ground_state": {"method": "r²SCAN", "program": "dft", "energy_above_hull_meV_per_atom": 0, "magnetic_order": "ferromagnetic"}, "notes_on_the_results": {"notes": ["With 2% less and more volume (steps of 0.02 in ln V), and the shape and atoms relaxed, in the same magnetic order, the pressure changes by +1.86 and −1.70 GPa, which is a bulk modulus of 89.2 GPa.", "The integral of the spin density's size, which is 1.34 μB per atom, changes by −0.86% when squeezed and by +0.88% when stretched, so d ln m/d ln V is 0.43. The net moment doesn't change.", "The remaining notes are on the crystal's structure and ground state.", "The Mn ions lie on a symmetry axis and, by a rough count from the net moment, may have their d level partly filled, and no run started from a Jahn–Teller distortion that alternates from ion to ion. So r²SCAN could have missed a gap that needs such a distortion, or an order of the orbitals or charges.", "The ground state's Fermi level lies about 0.3 eV below a gap of about 1.1 eV, with 1 hole between them for every 14 atoms."]}, "run_times": {"this_property": ["r²SCAN relaxation in a fixed cell, 3 runs (14 atoms, 7×7×7 k-mesh, spin-polarised): from 16 s (2 steps) to 26 s (3 steps) on 16 vCPUs (AMD EPYC), summing to 65 s."]}}